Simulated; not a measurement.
{"formula": "Na2ZrGeO5", "space_group": "P2_1/c", "property": "effective masses", "method": {"name": "r²SCAN without spin–orbit coupling or phonons, as the bare bands' conductivity masses, averaged over each edge's carriers at 300 K", "program": "The DFT code and BoltzTraP2 26.3.1", "known_error": "In our tests against HSE06 with spin–orbit coupling, r²SCAN's mean masses were 8% off for the electrons of 12 semiconductors and 13% off for the holes of nine, which were mostly too light."}, "notes": ["A carrier's mass is the harmonic mean over directions.", "The distance to the next band is the least at one k-point, among the states within 0.1 eV of the edge.", "Values are capped at 50 mₑ. A heavier mass is only rough, and the interpolation's noise can make it far too light.", "The remaining notes are on the crystal's structure and ground state.", "The gap in r²SCAN is typically 20 to 30% too narrow, by our tests."], "values": {"electron_mass_mₑ": 0.52, "electron_masses_by_direction_mₑ": {"normal to the bc plane": 0.48, "along c": 0.53, "along b": 0.57}, "electron_density_of_states_mass_mₑ": 0.51, "effective_density_of_conduction_states_at_300_K_per_cm3": 9.2e+18, "conduction_bottom_at": "Γ", "distance_to_the_next_conduction_band_eV": 0.58, "hole_mass_mₑ": 1.7, "hole_masses_by_direction_mₑ": {"along b": 0.58, "along c": "over 50", "normal to the bc plane": "over 50"}, "hole_density_of_states_mass_mₑ": 7.4, "effective_density_of_valence_states_at_300_K_per_cm3": 5e+20, "valence_top_at": "Γ", "distance_to_the_next_valence_band_eV": 0.0}, "structure": {"cell": {"a": 14.186, "b": 5.548, "c": 13.877, "beta": 119.51}, "sites": [["Na", "4e", 0.0769, 0.269, 0.4267], ["Na", "4e", 0.179, 0.7313, 0.3499], ["Na", "4e", 0.3221, 0.2554, 0.1717], ["Na", "4e", 0.4223, 0.731, 0.3524], ["Zr", "4e", 0.0624, 0.2323, 0.1934], ["Zr", "4e", 0.4362, 0.7366, 0.6316], ["Ge", "4e", 0.1583, 0.7125, 0.0922], ["Ge", "4e", 0.3399, 0.22, 0.4328], ["O", "4e", 0.0023, 0.5241, 0.2307], ["O", "4e", 0.0904, 0.6902, 0.4543], ["O", "4e", 0.1213, 0.6026, 0.6693], ["O", "4e", 0.1301, 0.0943, 0.6011], ["O", "4e", 0.2023, 0.2169, 0.847], ["O", "4e", 0.2988, 0.7714, 0.6492], ["O", "4e", 0.3588, 0.5887, 0.9685], ["O", "4e", 0.3826, 0.0989, 0.0492], ["O", "4e", 0.4127, 0.201, 0.8659], ["O", "4e", 0.496, 0.0329, 0.7266]], "relaxed_in": "r²SCAN", "starting_structure": "a measured one from the Crystallography Open Database"}, "ground_state": {"method": "r²SCAN", "program": "dft", "energy_above_hull_meV_per_atom": 5, "magnetic_order": "none"}, "notes_on_the_results": {"notes": ["Holes, whose edge lies at Γ: 0.58 mₑ along b, 190 along c and 1800 normal to the bc plane, with a harmonic mean of 1.74. Their density-of-states mass, with all bands and valleys, is 7.37 mₑ. At the edge's own wavevector, the next band lies 0.01 eV lower. Among the states within 0.1 eV of the edge, that vertical distance falls to zero."]}, "run_times": {"this_property": ["r²SCAN single point with band energies, 6 runs (72 atoms, 12 k-points): from 15 s (bands at 1 k-point) to 7.0 min (bands at 320 k-points) on 16 vCPUs (Intel Xeon), summing to 21 min.", "BoltzTraP2, band interpolation and Boltzmann transport (72 atoms, 12 bands, 350 irreducible k-points): 4 s on 4 vCPUs (Intel Xeon).", "Together these used 5.6 vCPU-hours."]}}